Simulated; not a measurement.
{"formula": "Sr4Ag2O", "space_group": "I4/mmm", "property": "relaxed structure and formation energy", "method": {"name": "r²SCAN", "program": "dft", "known_error": "On alloys and other crystals with few anions or none in our tests, it missed measured formation enthalpies by 0.05 eV per atom and volumes by 1.5% on average. Its competing phases and elements may have used any of our builds. Put on one zero, their energies agreed within 0.13 meV per atom in nine of ten, but about one magnetic run in fifty ended in another state."}, "notes": ["A learned potential took the relaxation's first steps, and DFT finished it. No distortion of lower symmetry was looked for, except any that an order of spins or orbitals brings, so the crystal may be unstable against one.", "The hull is built from a list of measured and predicted phases of these elements, in the same method. Most of those were relaxed by a learned potential and then loosely by DFT, which in a few left the potential's cell as it was.", "In our tests the cohesive energies of 22 transition metals missed by 0.4 eV per atom on average, and a compound carries its elements' errors in proportion.", "The states at the Fermi level are averaged over about 0.1 eV.", "A label such as Sr1 counts that element's sites, in the structure's order.", "The formation energy is relative to fcc Sr (ferromagnetic in r²SCAN, unlike the real metal; the moments lower that metal by about 8 meV per Sr atom), fcc Ag and O₂ molecules.", "Our list of phases has no other structure of this formula, so none was compared."], "values": {"formation_energy_eV_per_atom": -0.939, "energy_above_hull_meV_per_atom": 80, "cohesive_energy_eV_per_atom": 3.19, "band_gap_eV": 0.0, "states_at_fermi_level_per_eV_per_atom": 0.35, "unenhanced_sommerfeld_coefficient_mJ_per_K2_per_mol_of_atoms": 0.82, "density_g_per_cm3": 4.63, "volume_Å3_per_atom": 29.86, "magnetic_order": "none", "dimensions_of_bonding": 3, "is_polar": false, "nearest_neighbours_Å": {"Sr–O": 2.5, "Sr–Ag": 3.22}, "neighbours": {"Sr1": "2 O at 2.50 Å (180° apart) and 4 Ag at 3.36 Å", "Sr2": "1 O at 2.91 Å and 5 Ag (1 at 3.22 and 4 at 3.59 Å)", "Ag": "9 Sr (1 at 3.22, 4 at 3.36 and 4 at 3.59 Å)", "O": "6 Sr (4 at 2.50 and 2 at 2.91 Å) [OSr₆ octahedron, uneven bonds]"}, "shortest_distances_of_other_pairs_Å": {"Sr–Sr": 3.53}, "lowest_mixture_of_other_formulas": [{"formula": "Sr3Ag2", "space_group": "R-3", "share_of_atoms": 0.714, "formation_energy_eV_per_atom": -0.236, "structure_is_from": "the Materials Project"}, {"formula": "SrO", "space_group": "Fm-3m", "share_of_atoms": 0.286, "formation_energy_eV_per_atom": -2.976, "structure_is_from": "the Materials Project"}], "energy_above_that_mixture_meV_per_atom": 80}, "structure": {"cell": {"a": 4.996, "c": 16.751}, "sites": [["Sr", "4c", 0, 0.5, 0], ["Sr", "4e", 0, 0, 0.1738], ["Ag", "4e", 0, 0, 0.3659], ["O", "2a", 0, 0, 0]], "relaxed_in": "r²SCAN", "before_relaxation": {"source": "a calculated one from the Alexandria database", "space_group": "I4/mmm", "cell": {"a": 5.015, "c": 17.083}, "sites": [["Sr", "4c", 0, 0.5, 0], ["Sr", "4e", 0, 0, 0.1742], ["Ag", "4e", 0, 0, 0.3655], ["O", "2a", 0, 0, 0]]}}, "notes_on_the_results": {"notes": ["The relaxation ended with a net 0.08 μB in its cell of 7 atoms, which counts as only a trace, so the final run had no spin."]}, "run_times": {"relaxation_and_ground_state": ["The learned potential PET-MAD, first guess at the structure, which DFT may not use (7 atoms): 16 s on 4 vCPUs (AMD EPYC).", "r²SCAN single point, 4 runs (7 atoms): from 4 s (147 k-points, light settings) to 14 s (75 k-points, spin-polarised) on 4 vCPUs (AMD EPYC), summing to 35 s.", "r²SCAN relaxation (7 atoms, 243 k-points, spin-polarised, 5 steps): 14 s on 16 vCPUs (AMD EPYC).", "r²SCAN single point with band energies (7 atoms, 243 k-points, bands at 127 k-points): 12 s on 4 vCPUs (AMD EPYC).", "Together these used 7.9 vCPU-minutes."]}}